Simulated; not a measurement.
{"formula": "Mg4Ni", "space_group": "I4/m", "property": "optical response and colour of a metal", "method": {"name": "r²SCAN", "program": "dft", "known_error": "In our tests on 21 metals, its reflectance near 633 nm missed the measured one by 4 percentage points in the median, but by 19 to 28 in copper, TiN and AuAl₂, and in an earlier test by 38 in VN."}, "notes": ["The spectrum is that of independent particles, without local fields or spin–orbit coupling. The free electrons' damping isn't calculated, but taken as 0.1 eV. The transitions between bands are smeared by 0.1 eV, and their lifetimes, which would smooth peaks and dips, are left out.", "A reflectance is a flat surface's at normal incidence, and the colour is that of its mirror reflection in daylight. They and ε are means over polarisations. The film is free-standing and has that mean ε, and the sunlight is AM1.5G. The sphere is far smaller than the wavelength, and a value for a range is a mean over photon energy. The dip is the lowest clear local minimum from 390 to 750 nm, and its place is only rough.", "The lowest plasmon is taken as the first energy at which ε₁ rises through zero with an ε₂ under 2, or under 5 if that zero is sharp. The strongest peak of energy loss can lie far higher. Over 8 eV ε₁ often grazes zero, so the plasmon can be many eV wide, and another zero could have counted. Its energy hasn't been tested against measurement."], "values": {"unscreened_plasma_energy_of_free_electrons_eV": 5.19, "least_unscreened_plasma_energy_over_polarisations_eV": 4.95, "polarisation_of_plasmon_and_onset": "none, as they are those of the mean ε", "lowest_plasmon_eV": 11.71, "interband_onset_eV": null, "reflectance_percent": {"450 nm": 76, "550 nm": 74, "633 nm": 68, "650 nm": 67}, "permittivity_at_633_nm": {"ε1": -10, "ε2": 32}, "dip_in_reflectance": {"wavelength_nm": 700, "reflectance_percent": 65}, "interband_ε2": {"0.5 eV": 101, "0.75 eV": 44, "1 eV": 45, "1.25 eV": 41, "1.5 eV": 27, "2 eV": 32, "3 eV": 8.9, "5 eV": 1.9}, "plasmonic_quality_−ε1/ε2_at_633_nm": 0.31, "colour_CIELAB": {"L*": 89, "a*": -2, "b*": -2, "C*": 3}, "sunlight_absorbed_by_an_opaque_piece_percent": 27, "daylight_through_a_10_nm_film_percent": 14, "width_of_hyperbolic_range_eV": 0.0, "absorption_of_a_small_sphere_in_water_um2_per_um3": {"400 to 700 nm": 9.9, "700 to 1350 nm": 3.9}, "mean_interband_ε2_from_800_to_2500_nm": 47}, "structure": {"cell": {"a": 7.66, "c": 3.168}, "sites": [["Mg", "8h", 0.2334, 0.4237, 0], ["Ni", "2a", 0, 0, 0]], "relaxed_in": "r²SCAN", "starting_structure": "a calculated one from the Alexandria database"}, "ground_state": {"method": "r²SCAN", "program": "dft", "energy_above_hull_meV_per_atom": 21, "magnetic_order": "none"}, "notes_on_the_results": {"notes": ["The free electrons' plasma energy is 5.19 eV (5.3 across c and 4.9 along c). With the transitions between bands, the lowest plasmon lies at 11.71 eV, where the mean ε₁ rises through zero and ε₂, with the free electrons' part, is 0.32.", "Up to 8 eV, the mean ε₂ of the transitions between bands has a local peak of 112 at 0.4 eV. It is already over 1 at 0.3 eV, the lowest energy that is looked at, so no onset is given. A clear window, in which it stays under 1 just above the plasmon, is looked for only where the plasmon lies under 5 eV.", "At 633 nm, depending on the polarisation, it reflects 69% across c and 65% along c, a contrast of 4 points.", "The absorption of a small sphere of it in water has no strong, clear peak between 0.5 and 5 eV, but rises to 234 μm² per μm³ by 5 eV. The sphere's plasmon needs ε₁ near −3.5 and a small ε₂.", "From 1.54 eV to 1.93 eV, ε₁ is negative for one polarisation and positive for another. But to count as hyperbolic it has to be larger in size than ε₂ in both, and no such range is 0.05 eV wide. Within that stretch it comes nearest at 1.72 eV, where ε is −15 + 27i across c and 5.9 + 28i along c."]}, "run_times": {"this_property": ["r²SCAN single point with independent-particle optics (5 atoms, 648 k-points, 33 empty bands): 4.7 min on 4 vCPUs (AMD EPYC)."]}}